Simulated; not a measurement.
{"formula": "SrCa4P8", "space_group": "C2/m", "property": "self-trapping of a carrier as a small polaron", "of": {"carrier": "hole"}, "method": {"name": "r²SCAN supercell at one k-point, searched from several distortions in PBEsol, with the carrier's self-interaction avoided by taking its energy from an orbital of the distorted, neutral cell and its forces from a run with a twentieth of it, and corrected for the cell's size", "program": "VASP 6.6.1, with our DFT code for the permittivities, and pydefect 0.10.1 for the correction", "known_error": "In 34 cases in oxides and halides, of which only three were free holes, it agreed with measurement on whether a carrier traps itself."}, "notes": ["A starting distortion around a single atom was calculated for P and Ca, and for no other element.", "Only a few of the crystal's bonds and sites were distorted, so a trap elsewhere isn't ruled out.", "The remaining notes are on the crystal's structure and ground state.", "The gap in r²SCAN is typically 20 to 30% too narrow, by our tests."], "structure": {"cell": {"a": 6.993, "b": 11.929, "c": 7.545, "beta": 107.18}, "sites": [["Sr", "2a", 0, 0, 0], ["Ca", "4g", 0, 0.3262, 0], ["Ca", "4h", 0, 0.1645, 0.5], ["P", "4i", 0.2805, 0, 0.7425], ["P", "4i", 0.4486, 0, 0.3386], ["P", "8j", 0.2221, 0.3453, 0.7332]], "relaxed_in": "r²SCAN", "starting_structure": "a calculated one, made by putting other elements into a structure from the Materials Project or the Crystallography Open Database and relaxing it with the learned potential PET-OMat"}, "values": {"trapping_energy_eV": 0.0}, "ground_state": {"method": "r²SCAN", "program": "our DFT code", "energy_above_hull_meV_per_atom": 7, "magnetic_order": "none"}, "notes_on_the_results": {"notes": ["The supercell has 52 atoms, and its images lie 11.0 Å apart. In that cell, at one mean-value k-point, away from Γ, VASP relaxed seven starting distortions with PBEsol, in which none bound the hole, and then the likeliest of them with r²SCAN. In r²SCAN, at that k-point, the undistorted cell's highest filled orbital is 83% on P and 15% on Ca, counting only what lies within spheres about the atoms.", "No self-trapped hole was found. Held on a pair of P that were 3.62 Å apart, it costs 0.21 eV more than a free hole at the valence-band top, and is on the verge of spreading out. So the trapping energy is given as 0. A large polaron, wider than the cell, isn't ruled out."]}, "run_times": {"this_property": ["Our DFT code, r²SCAN single point (13 atoms, 32 k-points): 6 s on 4 vCPUs (AMD EPYC).", "Our DFT code, r²SCAN DFPT Γ-point phonons, permittivity and Born charges with their ground state (13 atoms, 84 k-points, further k-points of its own for the field's response): 66 s on 16 vCPUs (AMD EPYC).", "pydefect, finite-size charge corrections, 2 runs: 3 to 4 s each on 4 vCPUs (AMD EPYC)."]}}